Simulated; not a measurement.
{"formula": "ScCmSe3", "space_group": "Cmcm", "property": "band gap", "method": {"name": "HSE06, without phonons or spin–orbit coupling, but for the values that name the coupling", "program": "dft", "known_error": "We have no test on such magnets, and in our tests on four magnetic dioxides of actinides HSE06 missed the measured gap by 0.3 eV on average."}, "notes": ["Whether the gap is direct is judged in the zone of the magnetic cell, which is twice as large as the crystal's primitive cell and folds its bands.", "That is with the moments along c, and is only an estimate, since a magnet's band edges may be other states in the two methods.", "The remaining notes are on the crystal's structure and ground state.", "Nearly all the compounds of Cm from which the hull is built are copies of like elements' compounds, so a missing competing phase is likelier than usual.", "r²SCAN can choose the wrong magnetic order, or give one to a crystal that really has none."], "caution": "The crystal's structure or ground state is in some doubt; see the notes after the results.", "structure": {"cell": {"a": 3.929, "b": 12.731, "c": 9.706}, "sites": [["Sc", "4a", 0, 0, 0], ["Cm", "4c", 0, 0.2525, 0.25], ["Se", "4c", 0, 0.9184, 0.25], ["Se", "8f", 0, 0.3587, 0.5598]], "relaxed_in": "r²SCAN", "starting_structure": "a guess, made by putting other elements into another crystal's structure, with its cell estimated from like compounds, by learned potentials and a fit to DFT's volumes"}, "values": {"band_gap_eV": 0.93, "gap_type": "direct", "least_direct_gap_eV": 0.93, "band_gap_with_spin_orbit_eV": 0.84}, "ground_state": {"method": "r²SCAN", "program": "dft", "energy_above_hull_meV_per_atom": 0, "band_gap_eV": 0.56, "band_gap_with_spin_orbit_eV": 0.47, "magnetic_order": "antiferromagnetic", "kind_of_order_is_decided_in_this_method": false}, "notes_on_the_results": {"notes": ["The gap with spin–orbit coupling is HSE06's, less the 0.09 eV that the coupling takes from the gap in r²SCAN on this structure.", "The coupling changes the ground state's gap by at most a third, and on average narrows its direct gaps by under a third of the least one, so the bands are taken not to be inverted by it.", "The remaining notes are on the crystal's structure and ground state.", "The magnetic order is undecided, since the lowest states are too close to rank with confidence.", "The gap depends on the order: in r²SCAN and on the same k-points, another state, with a net moment of 7.0 μB per formula unit, has a gap that is 0.09 eV narrower.", "The ground state's band edges weren't searched for again with spin–orbit coupling, so its gap with that may be too wide."]}, "run_times": {"this_property": ["HSE06 single point with band energies, 2 runs (20 atoms, 24 k-points, bands at 2 k-points, spin-polarised): 6.0 to 7.6 min each on 32 vCPUs (Intel Xeon).", "PBEsol+U single point, 2 runs (20 atoms, 6 k-points, spin-polarised): 27 to 45 s each on 4 vCPUs (Intel Xeon).", "PBEsol+U search for the lowest filling of the orbitals (20 atoms, 6 k-points, spin-polarised, light settings): 25 s on 4 vCPUs (Intel Xeon).", "Together these used 7.4 vCPU-hours."]}}